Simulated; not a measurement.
{"property": "adsorption energy", "adsorbate": "Hf(NEt2)4", "adsorbate_name": "tetrakis(diethylamido)hafnium", "adsorbate_formula": "C16H40HfN4", "surface": "TiN(111), with a full layer of O in the places of the next N", "series": ["Adsorption of compounds of Hf on TiN(111), with a full layer of O in the places of the next N, changing the ligands", "Adsorption of Hf(NEt2)4 on TiN(111), changing how the surface is ended"], "definition": "The energy of the slab with one adsorbate, less those of the relaxed clean slab and the free adsorbate, so that a negative one means binding. It has no zero-point, thermal or spin–orbit term.", "method": "Plane-wave PAW DFT, with a dipole correction and Gaussian smearing of 0.2 eV, extrapolated to none. r²SCAN+rVV10 relaxed the slabs at a cutoff of 570 eV with a shifted 2×2 mesh, and their energies are single points with a shifted 3×3 mesh. rev-vdW-DF2 and vdW-DF2 each relaxed the lowest structure and its references again, with no search of its own (so a looser form may be lower in it) and with the slab scaled to its own lattice, at 510 eV (570 for vdW-DF2). The free adsorbate is in a box, at Γ with 0.01 eV of smearing, relaxed from a conformer that the learned potential OrbMol chose. The DFT code's cutoffs are the middle of a smooth edge, and its single points have its search for lower electronic states. The slab's runs have no spin.", "slab": "The slab was cut from the bulk crystal, with 7 atomic layers, of which 4 are Ti. The lowest 3 are held at the bulk's places. A held layer of O covers its back. Its pattern was then repeated in a wider cell. Its cell has 76 Ti, 57 N and 38 O, and one adsorbate on one side, which is 0.68 per nm².", "search": "The learned potential PET-MAD with D3 and another learned potential proposed poses from 240 starts and 48 further moves. DFT took a few steps in 10 trials, and went on to relax 3. The search was for the whole molecule, and didn't look for its reactions, whose products may lie much lower. Starts were put in contact, so a barrier may lie between the gas and a structure here.", "known_errors": "This sort of face wasn't checked against measurements. On others r²SCAN+rVV10 mostly bound small adsorbates too strongly, with mean errors of 23% for atoms, radicals and CO on bare metals, 31% for other molecules there and 41% on bare conducting compounds. Against the RPA on its own structures, on Cu, Ru, Mo and TiN, r²SCAN+rVV10 bound molecules more strongly by 0.42 eV on average (44%, in 38 cases), and atoms and radicals by 0.45 eV (12%, in 17). rev-vdW-DF2 did so by 21% and 13%. In 70 random cases, two searches that were at least as thorough as this one differed by over 0.05 eV in five (by up to 1.2 eV, or about 50%), and in a sixth only one of them found a minimum with the molecule whole. So a lower structure is missed in a few per cent or more. In 25 cases, 1.3 to 2 times the area moved the energy by 0.02 eV on average (1%), and 0.19 at most. On ten metallic faces two more held layers moved CO's and O's energies by 0.06 eV on average (2%), and by 0.13 at most.", "notes": ["The full, ordered layer is an idealised ending."], "adsorption_energy_eV": {"r²SCAN+rVV10": -2.07, "rev-vdW-DF2": -1.78, "vdW-DF2": -2.33}, "agreement": "The 3 functionals agree on the sign. They span 0.55 eV, or 27% of r²SCAN+rVV10's value.", "in_r²SCAN+rVV10": {"geometry": {"about": "A bond here is a distance within 0.4 Å of the sum of two covalent radii, or 0.3 Å with H.", "binding": "1 of its N is bonded to 1 Ti of the surface. Within the slab 3 Ti–N bonds opened.", "bonds_to_the_surface": {"adsorbate N (which had bonds to 2 C and 1 Hf) to surface Ti (which had 3 N and 3 O among its neighbours)": {"ang": [2.03], "bond_index_ICOBI": [0.66]}}, "height_of_its_lowest_N_over_the_outermost_O_ang": 2.65, "its_most_changed_bonds_free_and_adsorbed_ang": {"Hf–N": [[2.051, 2.271], [2.036, 2.003], [2.04, 2.009], [2.041, 2.018]], "C–N": [[1.456, 1.521], [1.454, 1.501], [1.447, 1.471], [1.45, 1.461]], "C–H": [[1.107, 1.093], [1.104, 1.095], [1.101, 1.093], [1.104, 1.096]]}, "angles_free_and_adsorbed_deg": {"at its bonded N": [[112.4, 123.8, 123.8], [104.1, 112.3, 112.9]]}, "largest_move_in_the_slab_but_for_H_ang": {"Ti": 1.59}, "shortest_distance_to_its_periodic_images_ang": 3.16}, "parts_of_the_energy_eV": {"straining_the_slab": 1.52, "straining_the_adsorbate": 1.1, "between_its_periodic_images_without_the_slab": -0.05, "joining_the_two_in_those_shapes": -4.64}, "rVV10's_term_within_the_whole_eV": -1.05, "bader_charges_e": {"net_on_the_adsorbate's_atoms": 0.31, "at_its_closest_bonds_before_and_after": {"adsorbate N (which had bonds to 2 C and 1 Hf)": [-1.27, -1.27], "surface Ti (which had 3 N and 3 O among its neighbours)": [2.09, 2.18]}}, "dipole_of_the_free_adsorbate_debye": 0.57, "work_function_clean_and_covered_eV": [5.63, 3.59], "d_band_centre_of_the_clean_site_from_the_fermi_level_eV": {"Ti": 0.69}, "other_relaxed_structures": [{"binding": "1 of its N is bonded to 1 Ti of the surface. Within the slab 3 Ti–N bonds opened.", "closest_bonds": ["adsorbate N (which had bonds to 2 C and 1 Hf) to surface Ti (which had 3 N and 3 O among its neighbours), 2.06 Å"], "energy_from_the_same_zero_eV": -2.0}, {"binding": "No atom of it is within bonding distance of the surface, and it has no ordinary hydrogen bond.", "energy_from_the_same_zero_eV": -1.26}], "structure": {"about": "In Å, from the slab's nearest atom, with z along the outward normal.", "cell_ang": [[13.02, 0.0, 0.0], [-6.51, 11.276, 0.0], [0.0, 0.0, 33.0]], "adsorbate": ["Hf 1.40 -1.00 3.21", "C 1.65 -2.10 7.18", "C 0.73 -2.28 5.98", "N 0.69 -1.12 5.09", "C 0.20 0.10 5.72", "C -1.20 -0.01 6.32", "H 2.65 -1.82 6.86", "H 1.29 -1.32 7.86", "H 1.71 -3.03 7.75", "H 1.08 -3.13 5.39", "H -0.28 -2.54 6.32", "H 0.90 0.45 6.49", "H 0.19 0.90 4.96", "H -1.90 -0.42 5.59", "H -1.20 -0.66 7.20", "H -1.55 0.97 6.63", "C 3.65 2.62 3.38", "C 3.40 1.30 4.11", "N 3.00 0.20 3.24", "C 3.91 -0.05 2.11", "C 5.35 -0.34 2.51", "H 2.78 2.92 2.79", "H 4.49 2.55 2.69", "H 3.86 3.41 4.10", "H 4.31 1.03 4.67", "H 2.62 1.44 4.86", "H 3.88 0.78 1.40", "H 3.52 -0.91 1.55", "H 5.41 -1.11 3.29", "H 5.85 0.56 2.88", "H 5.91 -0.69 1.64", "C 3.54 -4.73 3.17", "C 3.28 -3.35 2.57", "N 1.90 -2.88 2.68", "C 0.91 -3.78 2.08", "C 0.20 -4.72 3.05", "H 3.27 -4.76 4.23", "H 3.00 -5.51 2.65", "H 4.61 -4.96 3.08", "H 3.57 -3.37 1.51", "H 3.93 -2.63 3.06", "H 1.41 -4.36 1.30", "H 0.16 -3.20 1.54", "H -0.38 -4.16 3.79", "H -0.49 -5.36 2.49", "H 0.90 -5.35 3.59", "C -1.88 -1.63 2.55", "C -1.56 -0.15 2.47", "N -0.16 0.14 2.02", "C 0.22 1.60 2.23", "C -0.92 2.62 2.30", "H -1.80 -2.13 1.59", "H -2.91 -1.75 2.89", "H -1.24 -2.14 3.28", "H -2.27 0.34 1.79", "H -1.70 0.30 3.45", "H 0.91 1.89 1.42", "H 0.82 1.69 3.14", "H -0.47 3.61 2.29", "H -1.50 2.52 3.21", "H -1.59 2.56 1.44"], "nearest_atoms_of_the_slab": ["Ti 0.00 0.00 0.00", "O -1.04 1.39 -0.54", "O 4.12 1.97 -0.66", "O 4.47 -1.01 -0.67", "O -0.68 -1.61 -0.51", "O 1.37 3.15 -0.63", "O 4.80 -3.96 -0.66", "O 2.42 -5.75 -0.66", "O 2.07 -2.77 -0.64", "O -0.34 -4.57 -0.67", "O 1.75 0.18 -0.48", "O -1.36 4.34 -0.66", "O -3.41 -0.40 -0.64", "O -3.07 -3.37 -0.66", "O 6.86 0.77 -0.66", "O -3.76 2.56 -0.66", "O 7.20 -2.18 -0.66", "Ti 3.07 -4.14 -1.58", "Ti 0.37 -2.94 -1.67", "Ti 5.12 0.58 -1.58", "Ti 2.72 -1.19 -1.67", "Ti -2.37 -1.76 -1.68", "Ti 0.69 -5.95 -1.60", "Ti -0.31 2.93 -1.68", "Ti 2.37 1.76 -1.67", "Ti -2.71 1.15 -1.68", "Ti 5.50 -2.38 -1.60", "Ti -3.06 4.12 -1.55", "N 0.72 1.62 -2.87", "N -1.76 -0.21 -2.88", "N 1.07 -1.44 -2.87"]}}, "as_the_other_functionals_relaxed_it": {"rev-vdW-DF2": {"lattice_longer_by_percent": 0.1, "bond_from_its_N_to_Ti_ang": 2.05}, "vdW-DF2": {"lattice_longer_by_percent": 2.5, "bond_from_its_N_to_Ti_ang": 2.1}}, "orbital_levels_from_the_vacuum_eV": {"about": "An empty level within 1.2 eV of the vacuum is left out.", "r²SCAN+rVV10": {"free_adsorbate": {"highest_filled": -4.54}}}, "runs_below": "They are those on the slab with its adsorbate, and any that ran out of memory. The references' had like inputs, and are left out with their warnings. The first steps were stopped after six on purpose, which the DFT code can call a failure.", "run_times": ["relaxations with a learned potential, and not DFT (232 atoms): 80 s on one shared H100.", "search for poses with the learned potential PET-MAD-S 1.6.0 and D3 (232 atoms): 5,167 s on 16 vCPUs (AMD EPYC).", "run in the DFT code that needed more memory, 9 runs: 37 to 1,104 s each on 8 vCPUs (AMD EPYC, Intel Xeon).", "r²SCAN+rVV10 first steps from several poses in the DFT code, 3 runs (232 atoms): 1,312 to 3,538 s each on 16 vCPUs (Intel Xeon).", "r²SCAN+rVV10 relaxation, 3 runs (232 atoms): 213 to 2,261 s each on 16 vCPUs (AMD EPYC, Intel Xeon).", "r²SCAN+rVV10 single point, 3 runs (232 atoms): 587 to 944 s each on 32 vCPUs (Intel Xeon).", "rev-vdW-DF2 relaxation (232 atoms): 785 s on 16 vCPUs (AMD EPYC).", "rev-vdW-DF2 single point (232 atoms): 241 s on 32 vCPUs (Intel Xeon).", "vdW-DF2 relaxation (232 atoms): 938 s on 16 vCPUs (AMD EPYC).", "vdW-DF2 single point (232 atoms): 246 s on 32 vCPUs (AMD EPYC).", "run in the DFT code that needed more memory: 967 s on 16 vCPUs (AMD EPYC)."]}